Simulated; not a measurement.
{"series": "Interstitial Be at the dislocations of Si", "what_changes": "the dislocation", "about": "These values are gathered from the members' own records, and the series may have further members that aren't given here. A pair of members is compared in the methods that have both. The methods disagree on it if two put it in opposite orders, each by more than any stated margin, and it's otherwise too close to tell if one is within that margin. Signs are counted likewise. A percentage is null where the mean size is within the margin. Agreement between methods doesn't show that they're right.", "quantities": [{"quantity": "the binding energy at the best place found, with the Fermi level at mid-gap unless a note says otherwise, in eV (positive for attraction)", "methods_and_checks": ["Plane-wave PAW DFT, on periodic arrays of dislocations 1 to 4 nm apart. r²SCAN relaxed the structures, and the other methods are single points. This kind of calculation missed its small check against measurements. In Si, r²SCAN binds neutral O 44% and neutral B 90% more strongly than measured, and neutral Au 53% more weakly, though measurements average over sites. A weaker check of sites, mostly against images of nitride alloys, passed with 9 of 10: in eight cases in GaN, AlN and diamond (four from one experiment) r²SCAN puts the solute on the observed side of the core, as its size alone would, and in GaN it picks the dislocation that gathers more Al, but not the one that gathers more Mg. Binding energies in other hosts, and the charge levels, are unchecked."], "members": [{"member": "30° Shockley partial", "note": "Its charge is 0 at the core and +1 in the perfect crystal.", "r²SCAN": 0.9, "dielectric-dependent r²SCAN hybrid": 0.93}, {"member": "90° Shockley partial (double period)", "note": "Its charge is 0 at the core and +1 in the perfect crystal.", "r²SCAN": 0.62, "HSE06": 0.67, "dielectric-dependent r²SCAN hybrid": 0.63}, {"member": "90° Shockley partial (single period)", "note": "Its charge is 0 at the core and +1 in the perfect crystal. Its record lists doubts.", "r²SCAN": 1.11, "HSE06": 1.11, "dielectric-dependent r²SCAN hybrid": 1.15}, {"member": "Frank partial of interstitial type", "note": "Its charge is 0 at the core and +1 in the perfect crystal.", "r²SCAN": 1.2, "HSE06": 1.23, "dielectric-dependent r²SCAN hybrid": 1.24}, {"member": "Frank partial of vacancy type", "note": "Its charge is 0 at the core and +1 in the perfect crystal.", "r²SCAN": 1.17, "HSE06": 1.21, "dielectric-dependent r²SCAN hybrid": 1.17}, {"member": "perfect 60° dislocation (glide set)", "note": "Its charge is 0 at the core and +1 in the perfect crystal. In r²SCAN the clean cell would itself take up charge at that Fermi level, so the neutral line isn't the true reference there.", "r²SCAN": 1.35, "HSE06": 1.39, "dielectric-dependent r²SCAN hybrid": 1.37}, {"member": "Lomer edge dislocation", "note": "Its charge is 0 at the core and +1 in the perfect crystal. Its record lists doubts."}, {"member": "perfect screw dislocation (glide set)", "note": "Its charge is 0 at the core and +1 in the perfect crystal. Its record lists doubts.", "r²SCAN": 1.05, "HSE06": 0.98, "dielectric-dependent r²SCAN hybrid": 1.02}]}]}